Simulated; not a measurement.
{"material": "amorphous SiO₂/largely crystalline HfO₂ with an oxide layer of 75% Ti and 25% Sr", "family": "dipole layers between amorphous silica and largely crystalline hafnia", "design": {"dopant": "Ti", "codopant": "Sr", "share": 25}, "added_cations_1e14_per_cm2": {"Sr": 1.81, "Ti": 5.44}, "method": "Learned potentials made this structure. NEP89 quenched the two films, and PET-MAD relaxed them, and then, with every mass set to 25 u, melted the middle of the stack at 5000 K, held it at 3200 K for 4.5 ps, cooled it to 1400 K in 9 ps and then to 100 K, and relaxed it. r²SCAN at 500 eV (PAW, Γ point, dipole correction) then relaxed it for up to 12 steps, towards 0.12 eV/Å. Atoms tagged 0 stayed where the potentials put them, and those tagged 2 moved as one body. The undoped stacks' and crystalline oxides' values were calculated beforehand in the DFT code, with the same PAW files. A threshold shift is the vacuum step of a blank, which is the same stack with a layer of HfO₂, less this stack's.", "check_against_measurements": "This method missed its check: for six elements, differences between mean shifts were 0.32 V off, where 0.25 was allowed and predicting no change gives 0.44. That supports a large change's direction, and not its size. The other quantities are unchecked. Measured with Sr alone, in other stacks: the most negative of five caps of unknown dose (Kirsch et al., Applied Physics Letters, 2008), whose shifts were 0.25 to 0.6 V in size (Sivasubramani et al., VLSI Symposium 2007). Measured with Ti alone, in other stacks: about +0.25 V for 1 nm of its oxide (Maeng et al., Applied Physics Letters 96, 082905, 2010).", "limits": "There is no silicon channel, gate metal or fixed charge, and the layer was put at the interface by hand. The potentials have no explicit long-range electrostatics. PET-MAD's energies favour large dipoles more than r²SCAN's do, so it probably exaggerates differences between layers. The slab's free faces can set its gap. The melt's height is fixed by an assumed volume for each oxide, which the added thickness mostly repeats.", "note": "This is one small glass. Its step scatters from glass to glass by 0.6 to 1.2 V, depending on the layer, so only the mean of many is a prediction. A state's shares are as the DFT code divides it among the atoms, and another division would give other shares.", "zero_of_the_shifts": "The blank only adds HfO₂ to HfO₂, which should shift nothing, yet its vacuum step lies 0.26 ± 0.05 V from that of the stack with no layer, for an unknown cause. So the zero of these shifts is unsure by about that much, and those from the blank were mostly more negative than the measured ones.", "threshold_shift_of_all_cells_V": {"mean": -0.443, "standard_error": 0.079, "cells": 128, "mean_from_the_stack_with_no_layer": -0.178}, "r2SCAN": {"vacuum_step_hafnia_less_silica_eV": -0.811, "slab_gap_eV": 3.173, "highest_filled_state_shares": {"O": 0.94, "Si": 0.05, "Hf": 0.0, "Ti": 0.0, "Sr": 0.01}, "lowest_empty_state_shares": {"O": 0.22, "Si": 0.0, "Hf": 0.04, "Ti": 0.74, "Sr": 0.0}, "threshold_shift_V": -0.829, "largest_force_left_eV_per_angstrom": 0.216, "dopants": {"Sr": {"effective_coordination_number": 4.87, "oxygen_bond_angstrom": 2.506, "share_of_its_oxygens_on_Si": 0.78, "share_of_its_oxygens_on_Hf": 0.22}, "Ti": {"effective_coordination_number": 4.5, "oxygen_bond_angstrom": 1.861, "share_of_its_oxygens_on_Si": 0.2, "share_of_its_oxygens_on_Hf": 0.8}}, "Si_O_Si_bridges": 42, "oxygens_on_one_Si": 12, "O_O_bonds": 0}, "HSE06_on_that_structure": {"vacuum_step_hafnia_less_silica_eV": -0.883, "slab_gap_eV": 4.483}, "structure_from_the_learned_potentials": {"cell_angstrom": [10.5, 10.5, 29.0], "elements": "O O Si O Si O Si O O O O Si O Si O O Si O O O O O O Si O O O O Si O O O Si Si Si O O Si O O Si O Si O O Si Si O O Si O Si Si O Si Si O O O O O O O O O O O Si O O Si Si O O Hf Hf O O O Hf Hf O O O O Hf Hf O Hf O Hf Hf O O O O O O O Hf Hf O O O O O O O O O Hf Hf O O O Hf Hf O O Hf O Hf O O O O Hf O Hf Hf O Hf Hf O O O O O Hf O Hf O O O O O O O O Ti Ti O Ti O O O Ti O O Sr O Ti O O Ti Sr", "tags": "0000110011101101010100000011000010000101101100111010111101000110010010101112212211121221222121112122111121111221121212222122211122211222121212211111111111111111111111", "positions_angstrom": [[2.664, 7.051, 7.505], [5.564, 3.476, 7.976], [6.219, 0.589, 7.006], [2.446, 10.055, 8.916], [4.244, 4.245, 11.755], [0.121, 10.225, 10.148], [6.163, 3.412, 6.476], [1.375, 8.033, 5.472], [2.507, 10.032, 13.207], [6.634, 6.675, 10.084], [0.151, 7.067, 12.255], [8.824, 4.387, 7.294], [4.631, 3.516, 10.394], [8.694, 9.836, 13.86], [7.292, 1.156, 8.118], [0.612, 5.32, 10.499], [5.41, 6.345, 5.982], [4.01, 7.099, 9.856], [6.736, 7.254, 5.673], [6.606, 10.486, 16.496], [0.376, 8.959, 7.724], [8.032, 5.595, 7.974], [9.531, 3.603, 8.534], [0.558, 3.048, 8.556], [3.46, 4.846, 8.554], [6.916, 9.828, 6.272], [4.873, 5.736, 11.86], [5.872, 1.017, 10.462], [0.179, 8.973, 6.125], [4.008, 6.889, 5.288], [3.392, 2.081, 8.576], [5.607, 4.732, 5.658], [1.116, 4.019, 11.336], [7.649, 8.38, 6.464], [3.836, 6.4, 8.432], [9.908, 4.815, 6.153], [5.872, 1.86, 6.009], [2.29, 0.566, 14.404], [5.21, 6.528, 7.581], [1.176, 7.907, 10.029], [0.529, 3.178, 14.296], [7.77, 8.082, 8.074], [5.291, 7.013, 10.915], [9.176, 6.988, 9.965], [9.162, 8.438, 5.826], [3.307, 0.58, 7.954], [7.862, 6.816, 9.038], [0.291, 3.712, 12.72], [1.207, 1.726, 14.107], [0.934, 4.253, 6.048], [2.621, 4.372, 11.84], [4.21, 3.451, 8.84], [7.253, 0.847, 9.744], [6.865, 1.861, 14.651], [1.015, 9.318, 9.157], [9.201, 0.084, 10.836], [0.987, 2.714, 5.426], [8.619, 1.57, 10.451], [1.383, 4.032, 7.577], [1.86, 5.415, 5.414], [4.829, 0.07, 7.702], [1.073, 2.925, 10.114], [9.283, 10.292, 12.426], [2.594, 0.757, 6.499], [7.766, 3.491, 6.494], [3.783, 1.233, 14.621], [0.278, 0.039, 5.619], [2.464, 6.873, 5.885], [5.093, 8.293, 11.809], [0.528, 1.597, 7.808], [0.091, 6.827, 10.656], [1.073, 1.298, 6.278], [2.366, 10.438, 19.573], [4.471, 8.936, 14.986], [9.046, 5.328, 19.495], [2.533, 8.715, 23.291], [1.063, 8.718, 21.898], [7.753, 3.632, 19.567], [9.034, 8.726, 21.69], [2.535, 1.713, 23.29], [9.166, 8.621, 19.547], [10.206, 1.727, 17.958], [7.309, 9.225, 18.93], [1.388, 10.466, 23.712], [8.048, 5.755, 17.662], [2.534, 5.211, 23.288], [10.451, 3.464, 22.175], [1.489, 7.569, 14.598], [7.788, 5.217, 23.275], [3.832, 6.964, 23.661], [5.197, 6.966, 22.185], [3.57, 1.692, 19.567], [3.831, 10.464, 23.666], [10.285, 3.441, 20.027], [2.182, 1.899, 17.97], [7.498, 3.468, 16.671], [9.034, 1.716, 21.693], [4.994, 1.689, 18.072], [1.066, 5.214, 21.892], [5.195, 10.465, 22.188], [3.623, 5.272, 19.6], [5.001, 7.07, 20.026], [4.972, 0.017, 20.018], [2.53, 6.874, 19.67], [3.78, 8.719, 21.705], [4.94, 8.805, 18.011], [10.252, 6.924, 20.02], [4.938, 3.385, 20.034], [7.496, 1.376, 18.316], [6.31, 8.717, 21.892], [5.198, 3.465, 22.185], [5.101, 2.632, 14.74], [2.38, 3.445, 19.948], [6.312, 1.714, 21.898], [4.508, 3.824, 16.16], [10.453, 6.966, 22.174], [3.474, 8.599, 19.53], [9.085, 6.969, 23.643], [6.641, 10.464, 23.71], [7.787, 8.717, 23.277], [9.038, 5.218, 21.69], [6.362, 7.097, 18.357], [1.387, 3.466, 23.712], [9.083, 10.468, 23.654], [3.784, 1.712, 21.704], [10.111, 9.175, 17.899], [1.106, 10.46, 17.889], [2.304, 8.723, 17.76], [7.789, 1.714, 23.281], [10.449, 10.468, 22.178], [3.832, 3.461, 23.661], [6.178, 3.388, 18.335], [9.004, 1.831, 19.577], [6.312, 5.217, 21.891], [6.642, 3.469, 23.706], [1.39, 6.963, 23.706], [5.323, 5.274, 18.288], [9.082, 3.467, 23.646], [2.813, 8.357, 15.895], [3.784, 5.212, 21.705], [8.128, 1.542, 16.135], [1.066, 1.717, 21.896], [6.643, 6.968, 23.705], [2.392, 4.686, 17.883], [1.652, 4.16, 15.007], [7.774, 6.928, 19.767], [1.854, 10.325, 15.835], [9.933, 0.024, 20.079], [7.935, 9.828, 10.124], [1.148, 3.313, 18.557], [8.991, 4.694, 16.462], [9.243, 8.369, 14.258], [6.028, 10.394, 18.395], [9.186, 0.298, 15.044], [9.697, 3.082, 15.27], [6.7, 7.604, 16.375], [6.211, 9.011, 15.462], [9.542, 5.754, 15.086], [3.455, 6.469, 16.051], [2.66, 7.912, 12.286], [10.242, 4.559, 17.803], [2.956, 4.795, 16.166], [4.801, 3.407, 12.999], [7.072, 9.593, 13.872], [10.346, 7.031, 14.098], [5.156, 0.038, 12.435]]}, "structure_after_r2SCAN": {"cell_angstrom": [10.5, 10.5, 29.0], "elements": "O O Si O Si O Si O O O O Si O Si O O Si O O O O O O Si O O O O Si O O O Si Si Si O O Si O O Si O Si O O Si Si O O Si O Si Si O Si Si O O O O O O O O O O O Si O O Si Si O O Hf Hf O O O Hf Hf O O O O Hf Hf O Hf O Hf Hf O O O O O O O Hf Hf O O O O O O O O O Hf Hf O O O Hf Hf O O Hf O Hf O O O O Hf O Hf Hf O Hf Hf O O O O O Hf O Hf O O O O O O O O Ti Ti O Ti O O O Ti O O Sr O Ti O O Ti Sr", "tags": "0000110011101101010100000011000010000101101100111010111101000110010010101112212211121221222121112122111121111221121212222122211122211222121212211111111111111111111111", "positions_angstrom": [[2.664, 7.051, 7.505], [5.564, 3.476, 7.976], [6.219, 0.589, 7.006], [2.446, 10.055, 8.916], [4.407, 4.245, 11.712], [0.158, 10.348, 10.04], [6.163, 3.412, 6.476], [1.375, 8.033, 5.472], [3.072, 10.248, 13.554], [6.688, 6.722, 10.098], [0.229, 7.216, 12.207], [8.824, 4.387, 7.294], [4.752, 3.518, 10.341], [9.153, 10.008, 13.86], [7.292, 1.156, 8.118], [0.801, 5.425, 10.46], [5.41, 6.345, 5.982], [4.045, 7.118, 9.851], [6.736, 7.254, 5.673], [7.413, 10.773, 16.425], [0.376, 8.959, 7.724], [8.032, 5.595, 7.974], [9.531, 3.603, 8.534], [0.558, 3.048, 8.556], [3.46, 4.846, 8.554], [6.916, 9.828, 6.272], [5.002, 5.742, 11.832], [5.893, 0.964, 10.502], [0.179, 8.973, 6.125], [4.008, 6.889, 5.288], [3.392, 2.081, 8.576], [5.607, 4.732, 5.658], [1.271, 4.107, 11.28], [7.649, 8.38, 6.464], [3.836, 6.4, 8.432], [9.908, 4.815, 6.153], [5.872, 1.86, 6.009], [2.776, 1.002, 14.534], [5.21, 6.528, 7.581], [1.202, 7.99, 9.992], [1.031, 3.515, 14.208], [7.77, 8.082, 8.074], [5.332, 7.052, 10.92], [9.252, 6.957, 9.923], [9.162, 8.438, 5.826], [3.307, 0.58, 7.954], [7.899, 6.819, 9.041], [0.479, 3.928, 12.698], [1.806, 2.123, 13.934], [0.934, 4.253, 6.048], [2.789, 4.328, 11.77], [4.21, 3.451, 8.84], [7.254, 0.849, 9.748], [7.265, 2.096, 14.463], [1.008, 9.362, 9.115], [9.251, 0.132, 10.779], [0.987, 2.714, 5.426], [8.606, 1.6, 10.453], [1.383, 4.032, 7.577], [1.86, 5.415, 5.414], [4.829, 0.07, 7.702], [1.094, 2.976, 10.106], [9.534, 10.255, 12.312], [2.594, 0.757, 6.499], [7.766, 3.491, 6.494], [4.242, 1.614, 14.882], [0.278, 0.039, 5.619], [2.464, 6.873, 5.885], [5.135, 8.358, 11.79], [0.528, 1.597, 7.808], [0.168, 6.88, 10.636], [1.073, 1.298, 6.278], [3.406, 10.799, 19.603], [5.095, 9.2, 15.016], [10.027, 5.63, 19.419], [3.56, 9.075, 23.173], [2.09, 9.078, 21.78], [8.758, 3.883, 19.593], [10.06, 9.086, 21.572], [3.562, 2.073, 23.172], [10.19, 8.927, 19.449], [11.324, 2.148, 17.973], [8.38, 9.68, 18.893], [2.414, 10.826, 23.594], [8.646, 5.716, 17.774], [3.561, 5.571, 23.17], [11.478, 3.824, 22.057], [2.002, 7.828, 14.291], [8.815, 5.577, 23.157], [4.859, 7.324, 23.543], [6.224, 7.326, 22.067], [4.615, 2.079, 19.444], [4.858, 10.824, 23.548], [11.29, 3.816, 19.935], [3.245, 2.224, 17.903], [8.064, 3.766, 16.414], [10.061, 2.076, 21.575], [6.058, 2.19, 17.959], [2.093, 5.574, 21.774], [6.222, 10.825, 22.07], [4.488, 5.627, 19.483], [5.994, 7.438, 19.926], [6.002, 0.39, 19.868], [3.525, 7.312, 19.463], [4.806, 9.079, 21.587], [6.052, 9.14, 17.859], [11.257, 7.213, 19.915], [5.929, 3.792, 19.953], [8.589, 1.711, 18.104], [7.336, 9.077, 21.774], [6.225, 3.824, 22.067], [5.561, 2.993, 14.695], [3.379, 3.797, 19.853], [7.338, 2.074, 21.78], [5.037, 4.57, 15.687], [11.48, 7.326, 22.056], [4.51, 9.015, 19.346], [10.111, 7.329, 23.525], [7.668, 10.823, 23.592], [8.813, 9.077, 23.159], [10.064, 5.578, 21.572], [7.268, 7.364, 18.291], [2.414, 3.826, 23.594], [10.11, 10.828, 23.536], [4.81, 2.072, 21.586], [11.186, 9.348, 17.824], [2.013, 10.833, 18.036], [3.423, 9.334, 17.559], [8.816, 2.074, 23.163], [11.476, 10.828, 22.06], [4.858, 3.821, 23.543], [7.208, 3.905, 18.323], [10.019, 2.184, 19.467], [7.338, 5.577, 21.773], [7.669, 3.829, 23.588], [2.417, 7.323, 23.588], [6.085, 5.632, 18.145], [10.109, 3.827, 23.528], [3.258, 8.889, 15.601], [4.81, 5.572, 21.587], [8.631, 1.863, 15.857], [2.092, 2.077, 21.778], [7.67, 7.327, 23.587], [3.2, 5.031, 17.762], [2.078, 4.601, 14.843], [8.813, 7.312, 19.563], [2.199, 10.792, 15.884], [11.058, 0.37, 19.901], [7.982, 9.846, 10.123], [2.127, 3.623, 18.459], [9.676, 4.878, 16.409], [9.879, 8.683, 14.417], [7.136, 10.818, 18.324], [9.736, 0.706, 14.734], [10.29, 3.318, 15.268], [7.543, 7.731, 16.295], [6.765, 9.18, 15.701], [10.023, 6.022, 15.098], [3.76, 7.017, 16.032], [2.711, 8.502, 11.982], [11.026, 4.871, 17.672], [3.438, 5.319, 15.966], [5.038, 3.38, 12.893], [7.569, 9.688, 14.016], [10.822, 7.271, 14.055], [5.648, 0.04, 12.661]]}, "run_times": ["melt and quench of 2 cells with the learned potential PET-MAD, 64 runs (166 atoms): 2,059 to 6,243 s each on 4 vCPUs (AMD EPYC, Intel Xeon).", "r²SCAN relaxation, 128 runs (166 atoms): 95 to 902 s each on 16 vCPUs (AMD EPYC, Intel Xeon).", "HSE06 single point, 4 runs (166 atoms): 474 to 616 s each on 16 vCPUs (AMD EPYC)."]}